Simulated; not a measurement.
{"formula": "Li3Mn2TaS6", "space_group": "C2/m", "property": "magnetic ground state among collinear orders", "method": {"name": "r²SCAN", "program": "dft", "known_error": "On insulators without a U in our tests, it told rightly whether a magnet has a net moment or is an antiferromagnet in 124 of 135, missed measured ordered moments by 0.4 μB on average, and gave an order to 9 of 22 that really have none. Its competing phases and elements may have used any of our builds. Put on one zero, their energies agreed within 0.13 meV per atom in nine of ten, but about one magnetic run in fifty ended in another state."}, "notes": ["The moments are spins alone, and a site's is that within a sphere whose radius is about 0.4 of its atom's shortest bond.", "The values with spin–orbit coupling rest on a further run, with no atom moved and the spins started along c. All the others leave it out."], "caution": "Some of these results are doubtful; see the notes after them.", "structure": {"cell": {"a": 6.282, "b": 10.882, "c": 6.369, "beta": 109.25}, "sites": [["Li", "2a", 0, 0, 0], ["Li", "4g", 0, 0.3361, 0], ["Mn", "4h", 0, 0.1673, 0.5], ["Ta", "2d", 0, 0.5, 0.5], ["S", "4i", 0.2571, 0, 0.7338], ["S", "8j", 0.2388, 0.3397, 0.7371]], "relaxed_in": "r²SCAN", "starting_structure": "a calculated one from the Alexandria database"}, "values": {"magnetic_order": "antiferromagnetic", "kind_of_order_is_decided_in_this_method": true, "net_moment_μB_per_formula_unit": 0.0, "site_moments_μB": {"Mn": [4.28, -4.28]}, "with_spin_orbit": {"sizes_of_spin_moments_μB": {"Mn": 4.28}}, "without_it_on_the_same_k_points": {"sizes_of_spin_moments_μB": {"Mn": 4.28}}, "list_of_orders": [{"order": "the ground state's order (spins opposed in all of the Mn–Mn pairs at 3.63 Å, all at 3.65 Å and half at 7.34 Å)", "energy_meV_per_magnetic_atom": -43}, {"order": "spins opposed in all of the Mn–Mn pairs at 3.63 Å, none at 3.65 Å and all at 7.34 Å", "energy_meV_per_magnetic_atom": -26}, {"order": "spins opposed in all of the Mn–Mn pairs at 3.63 Å, none at 3.65 Å and none at 7.34 Å", "energy_meV_per_magnetic_atom": -25}, {"order": "spins opposed in half of the Mn–Mn pairs at 3.63 Å, all at 3.65 Å and all at 7.34 Å", "energy_meV_per_magnetic_atom": -25}, {"order": "parallel spins", "energy_meV_per_magnetic_atom": 0}]}, "ground_state": {"method": "r²SCAN", "program": "dft", "energy_above_hull_meV_per_atom": 26}, "notes_on_the_results": {"notes": ["By their coarse meshes of k-points, the list's energies can be several meV off.", "Spins are opposed in all of the Mn–Mn pairs at 3.62 Å and in all at 3.64 Å. The spins form alternating (010) layers, 1.8 to 3.6 Å apart.", "This is the lowest state found from 12 collinear starts. The list's distances and energies, per Mn, are from rougher runs with fewer k-points, on the structure relaxed from parallel spins. With the two compared states relaxed and with the full k-points, this state lies 44 meV per Mn below parallel spins. The list leaves out further states, from −25 up.", "Without a U, the gap in r²SCAN of a compound with moments on an open d shell can be several times too narrow."]}}